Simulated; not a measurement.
{"formula": "SrIrSb", "space_group": "C2/m", "property": "Mössbauer parameters", "of": {"nucleus": "193Ir"}, "method": {"name": "r²SCAN+rVV10", "program": "dft", "known_error": "These runs use's own PAW data, which differ from the ground state's."}, "notes": ["Spin–orbit coupling is left out, which can move the gradients at and beside Ir and Sb. In our tests it moved some heavy elements' by next to nothing, and Bi's in Bi₂Se₃ by over half."], "structure": {"cell": {"a": 11.98, "b": 4.543, "c": 5.948, "beta": 105.14}, "sites": [["Sr", "4i", 0.1215, 0, 0.3067], ["Ir", "4i", 0.2055, 0, 0.8609], ["Sb", "4i", 0.3969, 0, 0.2176]], "relaxed_in": "r²SCAN+rVV10", "starting_structure": "a calculated one from the Alexandria database"}, "values": {"sites": {"Ir": {"isomer_shift_mm_per_s": -0.19, "quadrupole_splitting_mm_per_s": 4.59, "Vzz_1e21_V_per_m2": 28.0, "asymmetry": 0.63, "Vzz_axis": "at 76° to its shortest bond (to Sb)"}}}, "ground_state": {"method": "r²SCAN+rVV10", "program": "dft", "energy_above_hull_meV_per_atom": 107, "magnetic_order": "none"}, "notes_on_the_results": {"notes": ["The parameters are for atoms at rest. Velocities are for the γ ray of 73 keV. The splitting has the sign of eQVzz, for the ground level's tabulated quadrupole moment Q of +751 mb (Stone, IAEA, INDC(NDS)-0833, 2021).", "By Löwdin's projections in the DFT code, Ir's d orbitals hold 8.26 electrons, and dxy + dx²−y² − (dxz + dyz)/2 − dz² is −0.30, with z along the axis of Vzz. These counts move charge from anions to cations, so they compare only between sites with like neighbours, and to about 0.03 electron. A positive imbalance makes Vzz more positive, but uneven p orbitals, which aren't counted, often outweigh it.", "The isomer shift is against Ir metal, from the density at the nucleus by a straight line that is fitted to the measured shifts of 7 sites. So few sites make the known error itself unsure, and five of them are complex ions, which we calculated in salts of our own choice."]}, "run_times": {"this_property": ["r²SCAN+rVV10 single point with electric field gradients (6 atoms, 2,592 k-points): 33 s on 16 vCPUs (Intel Xeon).", "r²SCAN+rVV10 single point with electric field gradients on a coarser k-mesh as a check (6 atoms, 1,350 k-points): 95 s on 4 vCPUs (Intel Xeon).", "r²SCAN+rVV10 single point (6 atoms, 675 k-points): 15 s on 16 vCPUs (AMD EPYC).", "Together these used 19 vCPU-minutes."]}}